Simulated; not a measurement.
{"formula": "HgSnI2", "space_group": "R3m", "property": "refractive index and optical absorption", "method": {"name": "r²SCAN+rVV10 by independent particles, moved to HSE06's gap, without excitons, local fields, phonons or spin–orbit coupling", "program": "dft", "known_error": "In our tests on 54 crystals with direct gaps over 1.2 eV, it missed the refractive index measured below the gap by 3% on average, while Abbe numbers were about a quarter too high, and absorption near the edge was often only half the measured."}, "notes": ["If p, d or f levels of Hg and I form a band edge, spin–orbit coupling mixes them, which can shrink the spread between polarisations.", "The onsets share the error of HSE06's gap. In our tests on 150 semiconductors to which it gave 1 to 4 eV, HSE06 missed the measured gap by 0.3 eV on average, and was up to about 1 eV too narrow in ionic ones.", "The remaining notes are on the crystal's structure and ground state.", "The gap of a halide in r²SCAN+rVV10 is typically 25 to 35% too narrow, by our tests.", "With spin–orbit coupling a gap in r²SCAN+rVV10 is usually too narrow, so it needn't be nearer the real one than the gap without."], "caution": "Some of these results are doubtful; see the notes after them.", "values": {"refractive_index_at_long_wavelengths": 2.67, "electronic_permittivity": 7.11, "refractive_index_at_589_nm": 3.05, "refractive_index_at_589_nm_by_polarisation": {"across c": 3.0, "along c": 3.14}, "birefringence_at_long_wavelengths": 0.091, "birefringence_at_589_nm": 0.144, "abbe_number": null, "onset_of_direct_absorption_at_1_per_μm_eV": 2.31, "onset_above_band_gap_eV": 0.39, "onset_of_direct_absorption_at_10_per_μm_eV": 2.84, "direct_absorption_at_589_nm_per_μm": 0.61, "efficiency_of_an_ideal_solar_cell_0.5_μm_thick_by_direct_absorption_percent": 16.4}, "structure": {"cell": {"a": 4.398, "c": 28.74}, "sites": [["Hg", "3a", 0, 0, 0], ["Sn", "3a", 0, 0, 0.1669], ["I", "3a", 0, 0, 0.5666], ["I", "3a", 0, 0, 0.7672]], "relaxed_in": "r²SCAN+rVV10", "starting_structure": "a calculated one from the Alexandria database"}, "ground_state": {"method": "r²SCAN+rVV10", "program": "dft", "energy_above_hull_meV_per_atom": 94, "magnetic_order": "none"}, "notes_on_the_results": {"notes": ["Every transition is moved up by 0.26 eV, which makes the least direct gap 1.92 eV, as in HSE06. That is also its band gap.", "The transition across r²SCAN+rVV10's least direct gap, at Γ, is allowed: its Kane energy 2|p|²/m is 1.20 eV, as a mean over polarisations (0.00 across c and 3.6 along c).", "Direct absorption that is under 1 per μm, but can still matter in a thick piece, begins at the least direct gap of 1.92 eV.", "Some polarisation reaches 1 per μm at 1.98 eV, and at 2.53 eV all of them do, a spread of 0.55 eV. By axis, it is first reached at 2.53 eV across c and 1.98 eV along c.", "Up to 9 eV, the mean ε₂, smoothed by 0.1 eV, has peaks of 14 at 4.0 eV, 10 at 5.2 eV, 3.8 at 6.7 eV and 3.6 at 7.9 eV.", "Light of 589 nm lies above the direct gap, so the index there is the real part of a complex one, which we haven't tested and which can change fast with the wavelength. The mean index rises by 0.3971 from 656 to 486 nm, for an Abbe number of 5.2, which doesn't count, since the crystal absorbs at or near those wavelengths.", "Sunlight (AM1.5G) offers 16.5 mA/cm² above the band gap of 1.92 eV, of which a film 500 nm thick on a mirror, with no reflection at its front, absorbs 11.1. With only the radiative loss of a perfect absorber with that gap, a film's efficiency would be 16.4%.", "Spin–orbit coupling, which is left out, narrows the least direct gap by 0.17 eV, and may move the onsets by as much. The absorption at 589 nm could then be much stronger.", "The remaining notes are on the crystal's structure and ground state.", "The crystal's strongest bonds, judged by their lengths, formed layers before its relaxation, and now form a three-dimensional network."]}, "run_times": {"this_property": ["HSE06 single point with band energies (4 atoms, 64 k-points, bands at 3 k-points): 19 s on 16 vCPUs (Intel Xeon).", "r²SCAN+rVV10 single point with independent-particle optics (4 atoms, 100 k-points, 62 bands, k·p interpolation between the k-points): 19 s on 4 vCPUs (Intel Xeon).", "r²SCAN+rVV10 single point with independent-particle optics (4 atoms, 100 k-points, 1 k-point for the optics, 10 empty bands): 16 s on 4 vCPUs (Intel Xeon).", "Together these used 7.4 vCPU-minutes."]}}